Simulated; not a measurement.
{"material": "amorphous SiO₂/largely crystalline HfO₂ with an oxide layer of 75% Ti and 25% Y", "family": "dipole layers between amorphous silica and largely crystalline hafnia", "design": {"dopant": "Ti", "codopant": "Y", "share": 25}, "added_cations_1e14_per_cm2": {"Ti": 5.44, "Y": 1.81}, "method": "Learned potentials made this structure. NEP89 quenched the two films, and PET-MAD relaxed them, and then, with every mass set to 25 u, melted the middle of the stack at 5000 K, held it at 3200 K for 4.5 ps, cooled it to 1400 K in 9 ps and then to 100 K, and relaxed it. r²SCAN at 500 eV (PAW, Γ point, dipole correction) then relaxed it for up to 12 steps, towards 0.12 eV/Å. Atoms tagged 0 stayed where the potentials put them, and those tagged 2 moved as one body. The undoped stacks' and crystalline oxides' values were calculated beforehand in the DFT code, with the same PAW files. A threshold shift is the vacuum step of a blank, which is the same stack with a layer of HfO₂, less this stack's.", "check_against_measurements": "This method missed its check: for six elements, differences between mean shifts were 0.32 V off, where 0.25 was allowed and predicting no change gives 0.44. That supports a large change's direction, and not its size. The other quantities are unchecked. Measured with Ti alone, in other stacks: about +0.25 V for 1 nm of its oxide (Maeng et al., Applied Physics Letters 96, 082905, 2010). Measured with Y alone, in other stacks: −0.14 V for 0.1 nm of its oxide, and −0.22 V for 0.7 nm (Zheng et al., IEEE Transactions on Electron Devices, 2022).", "limits": "There is no silicon channel, gate metal or fixed charge, and the layer was put at the interface by hand. The potentials have no explicit long-range electrostatics. PET-MAD's energies favour large dipoles more than r²SCAN's do, so it probably exaggerates differences between layers. The slab's free faces can set its gap. The melt's height is fixed by an assumed volume for each oxide, which the added thickness mostly repeats.", "note": "This is one small glass. Its step scatters from glass to glass by 0.6 to 1.2 V, depending on the layer, so only the mean of many is a prediction. A state's shares are as the DFT code divides it among the atoms, and another division would give other shares.", "zero_of_the_shifts": "The blank only adds HfO₂ to HfO₂, which should shift nothing, yet its vacuum step lies 0.26 ± 0.05 V from that of the stack with no layer, for an unknown cause. So the zero of these shifts is unsure by about that much, and those from the blank were mostly more negative than the measured ones. This layer's mean shift is negative from the blank and positive from the stack with no layer, so the calculation doesn't show which way it moves a threshold.", "threshold_shift_of_all_cells_V": {"mean": -0.105, "standard_error": 0.063, "cells": 127, "mean_from_the_stack_with_no_layer": 0.158}, "r2SCAN": {"vacuum_step_hafnia_less_silica_eV": -1.04, "slab_gap_eV": 3.092, "highest_filled_state_shares": {"O": 0.95, "Si": 0.0, "Hf": 0.04, "Ti": 0.0, "Y": 0.0}, "lowest_empty_state_shares": {"O": 0.2, "Si": 0.01, "Hf": 0.01, "Ti": 0.78, "Y": 0.0}, "threshold_shift_V": -0.552, "largest_force_left_eV_per_angstrom": 0.104, "dopants": {"Ti": {"effective_coordination_number": 4.13, "oxygen_bond_angstrom": 1.854, "share_of_its_oxygens_on_Si": 0.22, "share_of_its_oxygens_on_Hf": 0.65}, "Y": {"effective_coordination_number": 5.05, "oxygen_bond_angstrom": 2.241, "share_of_its_oxygens_on_Si": 0.44, "share_of_its_oxygens_on_Hf": 0.44}}, "Si_O_Si_bridges": 44, "oxygens_on_one_Si": 8, "O_O_bonds": 0}, "structure_from_the_learned_potentials": {"cell_angstrom": [10.5, 10.5, 29.0], "elements": "O O O Si O Si O Si O O O Si Si O Si O Si O O Si O O O Si Si O O O Si Si O Si O Si O Si O Si O Si O O Si O Si O O O O Si O O O O O O O O O O Si O Si O Si O O O O O Si O O O O O Hf O Hf Hf Hf Hf O O O O Hf O O Hf O O Hf O O Hf O O Hf O O O Hf O O O O Hf O Hf Hf O O O Hf O Hf O Hf O Hf O O Hf O O O O O O O O O O Hf Hf O Hf O Hf O O Hf O O O O O Ti O Y O O Ti O Ti O O O Ti O O Ti Y O Ti O", "tags": "00010110010111000001011011011100011010101001101101001010110000110101000111112111221121212222221222112111212122122211121211122221211211212212211211111111111111111111111", "positions_angstrom": [[5.747, 2.725, 7.657], [1.735, 3.892, 5.689], [0.318, 4.396, 7.835], [6.194, 3.152, 9.133], [6.294, 5.914, 7.517], [4.804, 4.196, 11.502], [1.424, 3.942, 10.277], [0.259, 4.372, 6.208], [9.318, 0.576, 5.427], [8.578, 5.017, 12.426], [5.131, 6.697, 5.421], [9.627, 8.655, 11.113], [0.648, 5.0, 9.292], [1.896, 3.182, 12.948], [8.843, 1.992, 6.087], [10.344, 5.91, 5.804], [7.461, 5.685, 8.619], [9.013, 8.357, 6.067], [1.593, 8.544, 7.791], [6.821, 8.084, 10.436], [6.5, 4.325, 5.466], [5.766, 8.945, 9.563], [9.767, 9.916, 12.095], [5.953, 2.95, 6.068], [1.646, 7.951, 9.29], [6.272, 8.155, 11.951], [3.918, 0.04, 8.654], [9.821, 5.415, 10.163], [9.796, 5.785, 11.751], [4.271, 8.968, 8.98], [9.634, 3.344, 5.597], [9.035, 6.769, 6.269], [1.346, 0.962, 8.459], [1.862, 4.309, 11.818], [4.801, 2.595, 12.032], [6.416, 5.857, 5.888], [0.419, 8.529, 10.148], [2.049, 9.017, 6.308], [6.324, 1.806, 10.045], [10.226, 0.905, 8.49], [7.029, 6.544, 9.926], [4.352, 7.884, 7.76], [3.193, 3.701, 6.417], [1.557, 6.336, 9.179], [7.222, 4.84, 13.257], [0.735, 9.336, 5.451], [3.073, 8.397, 9.935], [5.927, 5.007, 12.309], [9.304, 1.963, 7.656], [5.699, 1.274, 11.451], [8.743, 6.346, 7.842], [9.842, 10.011, 7.763], [0.744, 5.372, 12.386], [4.4, 3.028, 5.504], [8.268, 8.791, 10.255], [3.531, 5.275, 6.898], [5.112, 4.086, 9.916], [3.38, 4.894, 11.726], [7.236, 1.981, 5.752], [2.794, 10.474, 6.416], [9.833, 9.723, 6.163], [7.792, 6.409, 5.314], [10.494, 0.811, 11.619], [9.765, 1.883, 12.65], [3.943, 6.858, 6.524], [9.931, 1.057, 10.083], [7.516, 4.09, 8.936], [9.553, 7.339, 12.04], [2.828, 7.73, 5.71], [3.059, 2.506, 7.539], [2.815, 0.906, 7.768], [6.953, 0.771, 12.356], [3.974, 5.551, 18.156], [5.488, 2.69, 20.004], [9.268, 2.891, 20.078], [0.422, 8.972, 17.965], [0.455, 5.552, 23.256], [3.808, 2.907, 18.111], [7.586, 1.957, 19.472], [0.246, 7.178, 19.413], [2.206, 8.217, 22.151], [7.454, 5.553, 23.256], [1.556, 5.615, 19.445], [8.62, 0.433, 18.853], [7.455, 6.805, 21.673], [2.674, 7.561, 17.358], [9.204, 8.216, 22.154], [6.094, 7.917, 19.847], [7.452, 4.081, 21.868], [5.701, 2.966, 22.158], [0.453, 9.332, 21.869], [9.202, 4.405, 23.683], [7.455, 0.301, 23.262], [7.452, 1.555, 21.681], [4.852, 0.34, 14.323], [0.454, 0.3, 23.263], [5.708, 9.654, 23.684], [2.204, 4.403, 23.686], [5.159, 9.847, 16.045], [2.256, 3.233, 20.114], [7.457, 9.334, 21.865], [4.924, 7.628, 16.176], [7.484, 6.16, 19.675], [7.556, 3.063, 17.862], [5.699, 1.597, 23.635], [9.411, 3.825, 15.394], [2.202, 6.845, 23.624], [0.436, 3.892, 19.429], [5.704, 6.848, 23.626], [3.953, 5.553, 23.254], [4.336, 1.026, 19.166], [3.95, 4.08, 21.866], [9.202, 9.652, 23.687], [9.205, 1.595, 23.635], [2.073, 5.574, 17.356], [0.975, 3.821, 17.511], [7.048, 7.348, 15.793], [2.201, 1.593, 23.637], [7.671, 3.159, 15.923], [5.701, 4.407, 23.68], [4.883, 7.379, 18.202], [5.82, 5.225, 19.982], [0.172, 6.507, 17.393], [2.202, 2.963, 22.161], [0.454, 6.804, 21.671], [3.954, 6.806, 21.671], [2.206, 9.651, 23.682], [8.897, 8.037, 19.884], [9.206, 6.846, 23.628], [9.425, 5.483, 19.574], [5.587, 3.491, 15.758], [0.454, 1.553, 21.679], [2.819, 2.269, 15.275], [8.876, 8.043, 15.835], [9.202, 2.965, 22.16], [4.114, 4.219, 19.659], [3.951, 1.554, 21.679], [5.707, 8.217, 22.152], [2.412, 0.487, 19.025], [3.956, 0.3, 23.262], [3.958, 9.333, 21.868], [6.724, 9.102, 17.265], [7.459, 9.397, 19.071], [0.454, 4.08, 21.869], [5.078, 1.022, 17.17], [4.632, 0.086, 11.711], [1.167, 8.078, 14.996], [7.278, 3.252, 13.665], [5.319, 9.252, 13.11], [1.975, 8.28, 19.957], [3.111, 1.305, 13.182], [8.018, 1.302, 15.183], [4.228, 9.332, 18.428], [2.284, 9.303, 18.467], [6.445, 8.899, 14.591], [0.036, 8.034, 16.402], [3.897, 8.313, 13.718], [7.146, 5.727, 14.604], [3.118, 9.636, 15.973], [4.27, 2.525, 16.359], [6.161, 0.286, 19.661], [6.86, 6.533, 17.728], [2.95, 7.975, 15.331], [1.01, 3.683, 15.013], [1.552, 0.704, 11.865], [8.142, 1.634, 13.438], [2.24, 5.422, 15.431]]}, "structure_after_r2SCAN": {"cell_angstrom": [10.5, 10.5, 29.0], "elements": "O O O Si O Si O Si O O O Si Si O Si O Si O O Si O O O Si Si O O O Si Si O Si O Si O Si O Si O Si O O Si O Si O O O O Si O O O O O O O O O O Si O Si O Si O O O O O Si O O O O O Hf O Hf Hf Hf Hf O O O O Hf O O Hf O O Hf O O Hf O O Hf O O O Hf O O O O Hf O Hf Hf O O O Hf O Hf O Hf O Hf O O Hf O O O O O O O O O O Hf Hf O Hf O Hf O O Hf O O O O O Ti O Y O O Ti O Ti O O O Ti O O Ti Y O Ti O", "tags": "00010110010111000001011011011100011010101001101101001010110000110101000111112111221121212222221222112111212122122211121211122221211211212212211211111111111111111111111", "positions_angstrom": [[5.747, 2.725, 7.657], [1.735, 3.892, 5.689], [0.318, 4.396, 7.835], [6.2, 3.15, 9.13], [6.294, 5.914, 7.517], [4.769, 4.162, 11.471], [1.454, 3.921, 10.192], [0.259, 4.372, 6.208], [9.318, 0.576, 5.427], [8.539, 4.978, 12.287], [5.131, 6.697, 5.421], [9.632, 8.599, 11.089], [0.682, 5.014, 9.264], [1.908, 2.972, 12.718], [8.843, 1.992, 6.087], [10.344, 5.91, 5.804], [7.461, 5.685, 8.619], [9.013, 8.357, 6.067], [1.593, 8.544, 7.791], [6.847, 8.071, 10.383], [6.5, 4.325, 5.466], [5.784, 8.945, 9.539], [9.668, 9.874, 12.066], [5.953, 2.95, 6.068], [1.666, 7.954, 9.29], [6.356, 8.148, 11.916], [3.918, 0.04, 8.654], [9.848, 5.432, 10.11], [9.807, 5.735, 11.707], [4.279, 8.97, 8.974], [9.634, 3.344, 5.597], [9.035, 6.769, 6.269], [1.346, 0.962, 8.459], [1.861, 4.223, 11.749], [4.811, 2.57, 12.006], [6.416, 5.857, 5.888], [0.441, 8.524, 10.151], [2.049, 9.017, 6.308], [6.39, 1.816, 10.058], [10.226, 0.905, 8.49], [7.004, 6.52, 9.921], [4.352, 7.884, 7.76], [3.193, 3.701, 6.417], [1.599, 6.342, 9.161], [7.212, 4.696, 13.112], [0.735, 9.336, 5.451], [3.092, 8.398, 9.936], [5.892, 5.005, 12.243], [9.304, 1.963, 7.656], [5.737, 1.28, 11.447], [8.743, 6.346, 7.842], [9.842, 10.011, 7.763], [0.713, 5.231, 12.344], [4.4, 3.028, 5.504], [8.307, 8.726, 10.174], [3.531, 5.275, 6.898], [5.074, 4.047, 9.884], [3.356, 4.866, 11.716], [7.236, 1.981, 5.752], [2.794, 10.474, 6.416], [9.833, 9.723, 6.163], [7.792, 6.409, 5.314], [10.478, 0.732, 11.609], [9.862, 1.787, 12.733], [3.943, 6.858, 6.524], [9.915, 1.057, 10.085], [7.516, 4.09, 8.936], [9.585, 7.289, 12.024], [2.828, 7.73, 5.71], [3.059, 2.506, 7.539], [2.815, 0.906, 7.768], [6.922, 0.632, 12.37], [4.111, 5.139, 17.728], [5.624, 2.301, 19.639], [9.396, 2.441, 19.69], [0.562, 8.606, 17.606], [0.606, 5.113, 22.864], [3.884, 2.448, 17.736], [7.669, 1.618, 19.084], [0.421, 6.758, 19.057], [2.357, 7.778, 21.759], [7.604, 5.114, 22.864], [1.725, 5.184, 19.042], [8.623, 0.104, 18.363], [7.606, 6.366, 21.28], [2.797, 7.147, 16.974], [9.355, 7.777, 21.762], [6.238, 7.47, 19.509], [7.603, 3.642, 21.476], [5.852, 2.526, 21.766], [0.604, 8.892, 21.476], [9.353, 3.966, 23.291], [7.606, -0.138, 22.87], [7.603, 1.116, 21.288], [4.885, 0.444, 14.508], [0.605, -0.139, 22.87], [5.859, 9.214, 23.292], [2.355, 3.964, 23.294], [5.275, 9.595, 16.015], [2.389, 2.799, 19.736], [7.608, 8.895, 21.473], [5.039, 7.377, 15.876], [7.61, 5.673, 19.295], [7.622, 3.055, 17.71], [5.85, 1.158, 23.243], [9.328, 3.741, 15.144], [2.353, 6.406, 23.232], [0.557, 3.478, 19.062], [5.855, 6.409, 23.234], [4.104, 5.114, 22.862], [4.462, 0.607, 19.002], [4.101, 3.641, 21.474], [9.353, 9.213, 23.294], [9.356, 1.156, 23.243], [2.198, 5.146, 16.934], [1.021, 3.429, 17.142], [7.176, 7.18, 15.579], [2.352, 1.154, 23.245], [7.567, 3.285, 15.783], [5.852, 3.968, 23.288], [5.017, 6.95, 17.901], [5.907, 4.831, 19.584], [0.302, 6.13, 17.034], [2.353, 2.524, 21.769], [0.604, 6.365, 21.279], [4.105, 6.366, 21.279], [2.357, 9.212, 23.29], [9.079, 7.645, 19.538], [9.357, 6.407, 23.236], [9.591, 5.07, 19.23], [5.484, 3.211, 15.484], [0.604, 1.114, 21.287], [2.73, 1.953, 15.071], [9.03, 7.748, 15.474], [9.353, 2.526, 21.768], [4.204, 3.788, 19.215], [4.102, 1.115, 21.287], [5.858, 7.778, 21.76], [2.537, 0.067, 18.775], [4.107, -0.139, 22.87], [4.109, 8.894, 21.476], [6.864, 8.679, 17.099], [7.608, 9.032, 18.905], [0.605, 3.641, 21.477], [5.405, 0.713, 17.122], [4.665, 0.082, 11.668], [1.342, 7.837, 14.669], [7.248, 3.098, 13.382], [5.525, 9.33, 13.036], [2.147, 7.842, 19.565], [3.088, 1.122, 13.048], [7.949, 1.338, 15.167], [4.386, 8.931, 18.125], [2.419, 8.953, 18.093], [6.597, 8.904, 14.5], [0.19, 7.665, 16.064], [4.056, 8.472, 13.604], [7.143, 5.407, 14.56], [3.155, 9.436, 15.958], [4.357, 1.971, 15.955], [6.268, -0.149, 19.507], [6.983, 6.121, 17.356], [3.084, 7.848, 15.125], [0.88, 3.287, 14.772], [1.524, 0.466, 11.781], [8.166, 1.526, 13.445], [2.156, 4.98, 15.035]]}, "run_times": ["melt and quench of 2 cells with the learned potential PET-MAD, 64 runs (167 atoms): 3,027 to 7,310 s each on 4 vCPUs (AMD EPYC, Intel Xeon).", "r²SCAN relaxation, 128 runs (167 atoms): 113 to 884 s each on 16 vCPUs (AMD EPYC, Intel Xeon).", "HSE06 single point, 4 runs (167 atoms): 478 to 940 s each on 16 vCPUs (AMD EPYC, Intel Xeon)."]}